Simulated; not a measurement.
{"formula": "TiSnS2", "space_group": "P3m1", "property": "orbital make-up of the electronic states", "method": {"name": "r²SCAN+rVV10, with Löwdin's projections of the states", "program": "our DFT code", "known_error": "In our tests on 61 crystals, our DFT code and VASP agreed within 0.05 eV on a centre and 1 point on a share nine times in ten, but another choice of orbitals often changes a share by 10 to 60% of itself, and typically moves a centre by 0.1 eV, or by 0.3 for an early metal's d and 0.7 for a metal's p."}, "notes": ["Our DFT code projects the states on free atoms' orbitals, made orthogonal by Löwdin's method, and our own script averages over energy, so counts and shares are approximate.", "A shell's centre is the mean energy of the middle 80% of its filled states, over all its element's atoms, and its marks are the means around their 10% and 90% points. Its count includes its share of the bonds, so a formally empty shell has one too.", "Energies are from the Fermi level, and states are counted down to −17 eV. A shell may have gaps between its marks, so its centre is a mean and needn't be a level. Weight in a distant band can pull a mark far out, and the centre too.", "Densities of states are of both spins, and are converged to about 5%, except beside narrow peaks and in dips. Those at the Fermi level are averaged over about 0.1 eV, so beside a steep edge they take in its tail.", "The rest of the states lies in shells that aren't named, such as most elements' outer s, or in no orbital, as between the atoms. Most metals' empty p shells aren't projected on, so their neighbours' counts and shares take in part of that weight.", "These states are calculated without spin–orbit coupling, which would split Sn 5p."], "caution": "The crystal's structure or ground state is in some doubt; see the notes after the results.", "structure": {"cell": {"a": 3.373, "c": 8.369}, "sites": [["Ti", "1a", 0, 0, 0], ["Sn", "1b", "1/3", "2/3", 0.4932], ["S", "1b", "1/3", "2/3", 0.1741], ["S", "1c", "2/3", "1/3", 0.8281]], "relaxed_in": "r²SCAN+rVV10", "starting_structure": "a calculated one from the Alexandria database"}, "values": {"filled_shells": {"Ti 3d": {"electrons_per_atom": 2.8, "centre_eV": -3.37, "lower_mark_eV": null, "upper_mark_eV": -0.2}, "Sn 5s": {"electrons_per_atom": 1.7, "centre_eV": -6.47, "lower_mark_eV": -9.2, "upper_mark_eV": -2.2}, "Sn 5p": {"electrons_per_atom": 2.0, "centre_eV": null, "lower_mark_eV": null, "upper_mark_eV": -0.5}, "S 3p": {"electrons_per_atom": 4.6, "centre_eV": -4.01, "lower_mark_eV": -6.0, "upper_mark_eV": -2.2}}, "states_at_the_fermi_level_per_eV_per_atom": 0.59, "mean_states_per_eV_per_atom_in_ranges_from_the_fermi_level": {"−1.5 to 0 eV": 0.27, "−0.3 to 0 eV": 0.52, "0 to 0.3 eV": 0.63, "0 to 1.5 eV": 0.76}, "shares_at_the_fermi_level_percent": {"Ti 3d": 61, "Sn 5p": 21, "S 3p": 10, "Sn 5s": 3, "the rest": 5}, "states_at_the_fermi_level_per_eV_per_atom_of_its_element": {"Ti 3d": 1.43, "Sn 5s": 0.076, "Sn 5p": 0.48, "S 3p": 0.12}}, "ground_state": {"method": "r²SCAN+rVV10", "program": "our DFT code", "energy_above_hull_meV_per_atom": 53, "magnetic_order": "none"}, "notes_on_the_results": {"notes": ["Part of Sn 5p lies far down, among the s bands, which pull its lower mark down to −9.5 eV, and can pull its centre too, which comes out at −3.46 eV, so neither is given as a value.", "Part of Ti 3d lies far down, among the s bands, which pull its lower mark down to −8.4 eV, so that isn't given as a value.", "Within 1.5 eV of the Fermi level the density of states, per eV and atom and averaged over about 0.1 eV, is highest (1.16) at +1.35 eV. Within 1.5 eV of the Fermi level it is lowest (0.13) at −0.80 eV.", "The remaining notes are on the crystal's structure and ground state.", "Another structure of this formula, one from Alexandria in space group R-3m, lies 22 meV per atom below the crystal."]}, "run_times": {"this_property": ["Our DFT code, r²SCAN+rVV10 single point with density of states (4 atoms, 720 k-points, 3,872-point k-mesh for the density of states): 8 s on 16 vCPUs (AMD EPYC)."]}}